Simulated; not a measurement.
{"formula": "Sr9Ni7O21", "space_group": "R-3c", "property": "magnetic ground state among collinear orders", "method": {"name": "r²SCAN+U (U = 2.4 eV on Ni)", "program": "dft", "known_error": "On oxides and halides with a U in our tests, it told rightly whether a magnet has a net moment or is an antiferromagnet in 158 of 184, missed measured ordered moments by 0.3 μB on average, and gave an order to 10 of 11 that really have none. Its competing phases and elements may have used one too. Put on one zero, their energies agreed within 0.13 meV per atom in nine of ten, but about one magnetic run in fifty ended in another state."}, "notes": ["The moments are spins alone, and a site's is that within a sphere whose radius is about 0.4 of its atom's shortest bond.", "A label such as Ni3 counts that element's sites, in the structure's order.", "In our tests on oxides of divalent Mn or Ni, the gap in r²SCAN with a U was mostly too narrow, by up to 1.8 eV."], "caution": "Some of these results are doubtful; see the notes after them.", "structure": {"cell": {"a": 9.486, "c": 35.733}, "sites": [["Sr", "18e", 0.3255, 0, 0.25], ["Sr", "36f", 0.0033, 0.3582, 0.3618], ["Ni", "6b", 0, 0, 0], ["Ni", "12c", 0, 0, 0.0683], ["Ni", "12c", 0, 0, 0.1407], ["Ni", "12c", 0, 0, 0.2152], ["O", "18e", 0.8504, 0, 0.25], ["O", "36f", 0.0251, 0.1655, 0.4015], ["O", "36f", 0.0007, 0.1599, 0.3152], ["O", "36f", 0.0191, 0.162, 0.5326]], "relaxed_in": "r²SCAN+U (U = 2.4 eV on Ni)", "starting_structure": "a calculated one from the Materials Project"}, "values": {"magnetic_order": "antiferromagnetic", "kind_of_order_is_decided_in_this_method": false, "net_moment_μB_per_formula_unit": 0.0, "site_moments_μB": {"Ni3": [1.68, -1.68], "O2": [0.05, -0.05], "O3": [0.04, -0.04]}, "list_of_orders": [{"order": "the ground state's order (spins opposed in none of the Ni3–Ni3 pairs at 5.78 Å and all at 6.84 Å)", "energy_meV_per_magnetic_atom": -0.3}, {"order": "spins opposed in all of the Ni3–Ni3 pairs at 5.78 Å and all at 6.84 Å", "energy_meV_per_magnetic_atom": -0.2}, {"order": "spins opposed in 1/3 of the Ni3–Ni3 pairs at 5.78 Å and 2/3 at 6.84 Å", "energy_meV_per_magnetic_atom": -0.2}, {"order": "spins opposed in 2/3 of the Ni3–Ni3 pairs at 5.78 Å and 2/3 at 6.84 Å", "energy_meV_per_magnetic_atom": -0.1}, {"order": "parallel spins", "energy_meV_per_magnetic_atom": 0}]}, "ground_state": {"method": "r²SCAN+U", "program": "dft", "energy_above_hull_meV_per_atom": 3}, "notes_on_the_results": {"notes": ["By their coarse meshes of k-points, the list's energies can be several meV off.", "The lowest orders that were compared lie within 1 meV per magnetic atom of each other, so in this method the crystal would order only below about 10 K, if at all, unless other pairs of spins couple more strongly.", "The magnetic order is undecided, since the lowest states are too close to rank with confidence. One of them has a net moment of 2.0 μB per formula unit, and the values are for another. Spins are parallel out to 5.78 Å, and opposed in all of the Ni3–Ni3 pairs at 6.84 Å and in all at 7.81 Å. The spins form (001) layers 1.9 to 4.1 Å apart, two up and two down.", "This is the lowest state found from ten collinear starts. The list's distances and energies, per magnetic atom, are from rougher runs with fewer k-points, on the structure relaxed from parallel spins. With the full k-points, and relaxed only where that promised a gain, this state lies 0.3 meV per magnetic atom below parallel spins. Relaxing this order promised next to no gain, so its structure is the one to which the parallel start relaxed. In the rougher runs, an opposed order at −0.3 meV per magnetic atom has a gap in r²SCAN+U that is 0.05 eV wider than parallel spins'. The list leaves out further states, from −0.1 up. The atoms that count as magnetic here are 2/7 of the Ni."]}}